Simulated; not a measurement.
{"formula": "EuPtSn", "space_group": "Pnma", "property": "Bader charges", "method": {"name": "r²SCAN, with Bader's analysis of the density", "program": "our DFT code", "known_error": "In our tests on over 100 crystals, our DFT code's and VASP's mean charges of an element differed by 0.01 e in the median, and by about 0.3 e at most, in perchlorates, where our DFT code's match a calculation with all the electrons."}, "notes": ["A Bader charge is not an oxidation state: in a salt it's usually smaller, and in an alloy it also counts how the atoms share the space.", "Our own script averages the atoms' charges, and gives any maximum of the density on a bond between two like atoms of a non-metal or metalloid to those atoms.", "Electrons between the atoms, as in an electride, count as an atom's unless the density has a maximum there.", "The values leave out spin–orbit coupling.", "The remaining notes are on the crystal's structure and ground state.", "r²SCAN puts Eu's filled 4f levels too high, which narrows the gap of a compound of divalent Eu or closes it, and its volume can be 5% too small.", "r²SCAN can choose the wrong magnetic order in a metal."], "caution": "The crystal's structure or ground state is in some doubt; see the notes after the results.", "values": {"mean_charges_e": {"Eu": 1.35, "Pt": -1.51, "Sn": 0.16}, "mean_basin_volumes_Å3": {"Eu": 19.6, "Pt": 27.8, "Sn": 22.6}}, "structure": {"cell": {"a": 7.507, "b": 4.686, "c": 7.962}, "sites": [["Eu", "4c", 0.019, 0.25, 0.1894], ["Pt", "4c", 0.2941, 0.25, 0.9014], ["Sn", "4c", 0.1695, 0.25, 0.5788]], "relaxed_in": "r²SCAN", "starting_structure": "a calculated one from the Materials Project"}, "ground_state": {"method": "r²SCAN", "program": "our DFT code", "energy_above_hull_meV_per_atom": 0, "magnetic_order": "antiferromagnetic"}, "notes_on_the_results": {"notes": ["The remaining notes are on the crystal's structure and ground state.", "Learned potentials relaxed some other structures of this formula and put them higher, and DFT didn't calculate them, so one may still be lower.", "Spin–orbit coupling takes the ground state's density of states at the Fermi level from 0.69 to 1.12 per eV per atom. So large a change may come from a sharp peak, and is then unreliable."]}, "run_times": {"this_property": ["Our DFT code, r²SCAN single point with Bader charges (24 atoms, 180 k-points, spin-polarised): 2.0 min on 16 vCPUs (AMD EPYC)."]}}